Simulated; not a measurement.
{"formula": "NbFeSb", "space_group": "F-43m", "property": "sound speeds, the Debye temperature, and rough estimates of the thermal conductivity", "method": {"name": "Christoffel's equation for sound, starting from the crystal as relaxed in LAK", "program": "VASP 6.6.1", "run_in": "LAK", "by_quantity": ["Debye temperature, longitudinal speed of sound, transverse speed of sound: LAK, from the elastic constants"], "in_general": "The elastic constants, from strained cells in the ground state's own method, give the speeds and the Debye temperature. Cahill's model gives the conductivity of a glass, and Slack's formula a rough one for the crystal, with no scattering calculated and the anharmonicity guessed from Poisson's ratio. In our test on 51 measured crystals, with r²SCAN's elastic constants, Slack's was typically off by a factor of 2.6, either way. The ground state's own program gives the stresses. Our own scripts fit the elastic constants to them, and apply the published formulas."}, "values": {"longitudinal_sound_speed_of_a_polycrystal_in_km/s": 5.84, "shear_sound_speed_of_a_polycrystal_in_km/s": 3.26, "Debye_mean_of_the_sound_speeds_in_km/s": 3.6, "highest_sound_speed_in_any_direction_in_km/s": 6.28, "lowest_sound_speed_in_any_direction_in_km/s": 2.92, "acoustic_impedance_of_a_polycrystal_in_MRayl": 48.5, "Debye_temperature_from_the_elastic_constants_in_K": 409, "least_lattice_thermal_conductivity_at_300_K_by_Cahill's_model_in_W/(m_K)": 0.89, "lattice_thermal_conductivity_at_300_K_by_Slack's_formula_in_W/(m_K)": 31.2}, "structure": {"cell": {"a": 6.002}, "sites": [["Nb", "4a", 0, 0, 0], ["Fe", "4c", 0.25, 0.25, 0.25], ["Sb", "4b", 0.5, 0.5, 0.5]], "relaxed_in": "LAK", "starting_structure": "a calculated one from the Materials Project"}, "notes_on_the_results": {"notes": ["Sound, from the elastic constants by VASP's LAK: in a polycrystal 5.84 km/s lengthwise and 3.26 in shear, from a bulk modulus of 166 GPa, a shear modulus of 88.2 GPa and a density of 8.31 g/cm³. Its acoustic impedance is 48.5 MRayl.", "The three waves' speeds in km/s are 6.28, 2.92 and 2.92 along a. Over all directions they range from 2.92 to 6.28.", "Debye temperature: 409 K, from a mean speed of 3.60 km/s, which is over the single crystal's directions and weights the slowest waves most.", "Cahill's model gives 0.89 W/(m K) at 300 K for the conductivity that its lattice would have as a glass, which is roughly the least that it could have.", "Slack's formula gives 31 W/(m K) at 300 K, for 3 atoms in the primitive cell and a Grüneisen parameter of 1.62, which is only guessed from Poisson's ratio, 0.27. No scattering of phonons was calculated."]}, "run_times": {"this_calculation": ["The learned potential PET-OMat, finite-difference Hessian to precondition DFT's relaxation, 2 runs (3 atoms): 10 to 11 s each on 4 vCPUs (AMD EPYC).", "VASP, LAK relaxation in a fixed cell for the elastic constants, 2 runs (3 atoms, 7×7×7 k-mesh, 3 steps): 4.9 min each on 4 vCPUs (AMD EPYC).", "Together these used 41 vCPU-minutes."]}}